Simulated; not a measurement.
{"material": "amorphous Y₀.₆Al₀.₄O₁.₅ on monolayer MoS₂", "family": "amorphous insulators on monolayer channels", "design": {"channel": "MoS2", "host": "Y", "guest": "Al", "share": 0.4, "nitrogen": 0}, "what": "one periodic stack of amorphous Y₀.₆Al₀.₄O₁.₅ and monolayer MoS₂, with two interfaces", "formula": "Al19Mo12Y29H8O76S24", "method": "A stack is periodic, with one perfect trigonal prismatic sheet of 12 formula units between the two faces of a film of the insulator. The film was melted and quenched alone by the learned potential PET-MAD, with every mass set to 25 u, and four hydrogens on each face, which extra anions balance (two H₂O in an oxide). Restraints kept it within 21 Å, the anions apart, and each hydrogen on an anion near its face. That potential, with D3's dispersion, laid the sheet on the film and set the stack's height. Then r²SCAN+rVV10 relaxed its atoms for up to about eight steps at Γ, and r²SCAN at one other k-point lined up the sheet and the film's middle by the potentials at their atoms. The insulator's edges are medians over 6 cells of the glass alone, which PET-MAD quenched and r²SCAN relaxed. They are from PBE0 with 1/ε∞ of exact exchange, in one snapshot of PET-MAD's zero-point and 300 K vibrations. The sheet is cut from the 2H crystal, as r²SCAN+rVV10 relaxes that. Its edges are the free sheet's in HSE06, each moved as spin–orbit coupling moves r²SCAN's. The code is our DFT code, but for the crystal, the spin–orbit shifts and the glass's ε∞, which are VASP's.", "check_against_measurements": {"summary": "This method failed its check, against 20 barriers for holes by photoemission on MoS₂ and WS₂ of one or more layers. A change of insulator was 1.31 eV off (root mean square), where 0.5 was allowed and predicting no change gives 1.28. The values were 1.0 eV off, and the worst, one each of TiO₂ and ZnO, 2.5 eV. Three changes of channel on silica were 0.95 eV off, against 0.57. Six conduction edges by internal photoemission were from 0.4 eV too low to 1.4 eV too high. These figures are from before hydrogen was tethered to the anions in the melt. The channel's gap, which the barrier for electrons subtracts, is unchecked, as are the density, the permittivity and the bonds.", "properties": {}}, "caveats": ["The barriers rest on the dipoles of the film's faces, which the potential and the assumed amount of hydrogen set, and the standard errors leave that out. The potential feels no long-range field, and nothing keeps a film unpolarised. So a stack's barriers are for the film's middle, between faces whose own can differ by 2 eV. An insulator that is grown on a sheet may meet it quite differently, and its screening of the sheet's gap isn't included.", "A stack has a gap if r²SCAN gives it over 0.3 eV at its one k-point. The others are averaged in, and the mean is unsound if they are the majority.", "By our own rule, a cell is partly crystallised if its cations' strongest Bragg peak is over half a perfect crystal's. Glassy ones have 0.15 to 0.4 of it, and some lie between.", "The hybrid's gaps of these glasses can miss those of real films by about 2 eV either way. Silica's is 9.9 eV against a measured 8.9 (Afanas'ev and Stesmans, 2000).", "The quick quench leaves defects in some films, such as molecules of water, or silicon with under four anions."], "this_stack": {"electron_barrier_ev": 3.692, "hole_barrier_ev": 0.425, "r2scan_gap_at_one_k_point_ev": 1.257}, "mean_of_all_stacks": {"electron_barrier_ev": 3.215, "hole_barrier_ev": 0.903, "percent_with_a_gap": 100.0}, "partly_crystallised": false, "strongest_bragg_peak_of_the_cations": 0.187, "closest_pair_across_without_hydrogen": {"atoms": "S–O", "angstrom": 3.04}, "hydrogens_on_no_anion": 0, "oxygens_with_two_or_more_hydrogens": 0, "quench_ps": 13.8, "structure_from_learned_potential": {"lattice_angstrom": [[11.0, 0.0, 0.0], [-5.5, 9.526, 0.0], [0.0, 0.0, 25.861]], "sites_fractional": [["Mo", 0.1689, 0.6698, 0.0527], ["S", 0.836, 0.3376, 0.9922], ["S", 0.8366, 0.3376, 0.1126], ["Mo", 0.3367, 0.0045, 0.0524], ["S", 0.0029, 0.6699, 0.9921], ["S", 0.0034, 0.671, 0.1123], ["Mo", 0.1689, 0.1709, 0.0519], ["S", 0.835, 0.8371, 0.9921], ["S", 0.8369, 0.8391, 0.1126], ["Mo", 0.3352, 0.5031, 0.0532], ["S", 0.0028, 0.171, 0.9919], ["S", 0.0028, 0.1713, 0.1123], ["Mo", 0.5031, 0.8372, 0.0531], ["S", 0.1703, 0.5043, 0.9925], ["S", 0.1683, 0.5035, 0.1128], ["Mo", 0.5028, 0.3372, 0.0528], ["S", 0.17, 0.0042, 0.992], ["S", 0.1696, 0.0042, 0.1113], ["Mo", 0.6705, 0.6715, 0.053], ["S", 0.3365, 0.3381, 0.9925], ["S", 0.3336, 0.336, 0.1126], ["Mo", 0.8371, 0.0047, 0.0524], ["S", 0.5025, 0.6677, 0.9939], ["S", 0.503, 0.6705, 0.1133], ["Mo", 0.6699, 0.1717, 0.0527], ["S", 0.3345, 0.8369, 0.9932], ["S", 0.3358, 0.8377, 0.1128], ["Mo", 0.8371, 0.504, 0.0524], ["S", 0.5031, 0.1711, 0.9925], ["S", 0.5027, 0.1696, 0.1127], ["Mo", 0.0019, 0.8367, 0.0519], ["S", 0.67, 0.5047, 0.9927], ["S", 0.6723, 0.5063, 0.1125], ["Mo", 0.0026, 0.3374, 0.0522], ["S", 0.671, 0.0064, 0.9931], ["S", 0.6707, 0.0054, 0.1128], ["O", 0.9102, 0.3638, 0.6003], ["O", 0.3617, 0.285, 0.5276], ["O", 0.7743, 0.9184, 0.6007], ["O", 0.9665, 0.69, 0.4796], ["O", 0.1565, 0.6571, 0.549], ["O", 0.0931, 0.5588, 0.6665], ["O", 0.5219, 0.5715, 0.851], ["Al", 0.4716, 0.6953, 0.8557], ["Al", 0.8359, 0.1146, 0.7435], ["O", 0.6411, 0.4799, 0.7817], ["Y", 0.4951, 0.4526, 0.3639], ["O", 0.25, 0.9895, 0.7123], ["O", 0.7281, 0.9477, 0.7129], ["O", 0.4448, 0.0511, 0.2672], ["Y", 0.4038, 0.4005, 0.7962], ["O", 0.4935, 0.6685, 0.6386], ["Al", 0.5413, 0.5728, 0.6802], ["Al", 0.1719, 0.9674, 0.6501], ["O", 0.1263, 0.5858, 0.4057], ["O", 0.5145, 0.8337, 0.9005], ["O", 0.5077, 0.8742, 0.583], ["Y", 0.9634, 0.6669, 0.5686], ["O", 0.0707, 0.3753, 0.3219], ["O", 0.1005, 0.7716, 0.2969], ["Y", 0.4545, 0.0379, 0.5603], ["O", 0.6777, 0.1865, 0.5373], ["O", 0.6199, 0.5748, 0.4384], ["O", 0.6022, 0.2103, 0.6255], ["Y", 0.1958, 0.2091, 0.4602], ["Al", 0.2639, 0.5557, 0.4254], ["Y", 0.2482, 0.2434, 0.5993], ["Al", 0.605, 0.3308, 0.6735], ["O", 0.0857, 0.0664, 0.6475], ["Y", 0.8969, 0.9107, 0.6878], ["Al", 0.0264, 0.873, 0.2739], ["Al", 0.9614, 0.8522, 0.4744], ["O", 0.1313, 0.9838, 0.4521], ["O", 0.5474, 0.3168, 0.3166], ["O", 0.1737, 0.4018, 0.4632], ["Y", 0.2142, 0.7714, 0.4644], ["Y", 0.7294, 0.3447, 0.793], ["Y", 0.452, 0.1129, 0.415], ["Al", 0.9109, 0.9782, 0.5505], ["O", 0.1219, 0.0259, 0.2315], ["O", 0.7911, 0.4478, 0.6702], ["O", 0.9091, 0.4659, 0.8537], ["Y", 0.39, 0.7584, 0.7541], ["Y", 0.6617, 0.0279, 0.6489], ["O", 0.7443, 0.477, 0.559], ["Y", 0.2746, 0.6374, 0.6146], ["O", 0.8487, 0.4107, 0.3636], ["O", 0.4928, 0.3994, 0.6598], ["Y", 0.9696, 0.6459, 0.7143], ["O", 0.5128, 0.3519, 0.2151], ["O", 0.909, 0.38, 0.4781], ["O", 0.9322, 0.8102, 0.3993], ["Al", 0.2554, 0.4764, 0.3124], ["Y", 0.0926, 0.5, 0.8087], ["O", 0.1592, 0.0299, 0.3262], ["O", 0.2609, 0.1623, 0.7966], ["O", 0.2625, 0.6312, 0.2886], ["O", 0.9886, 0.8708, 0.5473], ["O", 0.5409, 0.5921, 0.2868], ["O", 0.4608, 0.9271, 0.691], ["O", 0.7565, 0.1494, 0.7952], ["Y", 0.351, 0.1863, 0.2678], ["O", 0.8152, 0.134, 0.3285], ["Al", 0.7972, 0.7898, 0.3536], ["O", 0.9311, 0.4356, 0.7481], ["Y", 0.0343, 0.1469, 0.316], ["O", 0.2736, 0.3286, 0.2955], ["Al", 0.4269, 0.043, 0.7273], ["O", 0.945, 0.8089, 0.7603], ["Al", 0.1177, 0.9345, 0.3844], ["Y", 0.6747, 0.2198, 0.2987], ["O", 0.1675, 0.3462, 0.8098], ["Y", 0.0541, 0.3749, 0.5374], ["O", 0.3828, 0.709, 0.458], ["Al", 0.5966, 0.7732, 0.5866], ["O", 0.5848, 0.6618, 0.5371], ["O", 0.6018, 0.2181, 0.8637], ["Y", 0.9689, 0.3198, 0.4019], ["O", 0.8964, 0.7299, 0.2293], ["O", 0.7214, 0.6818, 0.6956], ["Y", 0.8217, 0.5439, 0.4167], ["Al", 0.7418, 0.3266, 0.5832], ["O", 0.8305, 0.9047, 0.4881], ["Y", 0.584, 0.0144, 0.8429], ["O", 0.8942, 0.8986, 0.3029], ["Y", 0.6076, 0.7626, 0.4604], ["O", 0.2579, 0.8983, 0.3883], ["O", 0.0295, 0.7915, 0.6474], ["O", 0.5394, 0.0152, 0.3584], ["O", 0.6926, 0.8562, 0.3816], ["Al", 0.101, 0.1652, 0.8035], ["Al", 0.7353, 0.2471, 0.4752], ["Al", 0.6982, 0.0206, 0.3754], ["O", 0.2981, 0.0529, 0.6036], ["O", 0.7392, 0.607, 0.3433], ["O", 0.3707, 0.2567, 0.4101], ["Y", 0.6959, 0.5265, 0.259], ["O", 0.3933, 0.9857, 0.4833], ["O", 0.5564, 0.2198, 0.7286], ["O", 0.0417, 0.1643, 0.3968], ["O", 0.0188, 0.0268, 0.8504], ["Y", 0.3338, 0.8567, 0.312], ["O", 0.82, 0.4196, 0.2584], ["O", 0.1557, 0.7153, 0.7675], ["O", 0.8469, 0.2105, 0.6867], ["O", 0.4084, 0.9659, 0.7905], ["Y", 0.5672, 0.4544, 0.5115], ["Y", 0.6946, 0.6972, 0.7806], ["Al", 0.9259, 0.3921, 0.6719], ["O", 0.3431, 0.5237, 0.3734], ["O", 0.224, 0.4319, 0.5939], ["O", 0.9815, 0.0949, 0.7525], ["O", 0.458, 0.5779, 0.7399], ["Y", 0.1652, 0.9259, 0.7908], ["O", 0.3087, 0.6449, 0.8296], ["O", 0.7371, 0.1257, 0.4322], ["O", 0.0415, 0.1602, 0.5424], ["Y", 0.0148, 0.5386, 0.304], ["O", 0.578, 0.8218, 0.8068], ["O", 0.6388, 0.3264, 0.4528], ["H", 0.4863, 0.6124, 0.263], ["H", 0.5049, 0.3512, 0.1782], ["H", 0.9416, 0.7034, 0.2034], ["H", 0.0972, 0.0146, 0.1954], ["H", 0.4744, 0.8203, 0.9345], ["H", 0.0335, 0.0485, 0.8866], ["H", 0.8888, 0.455, 0.8901], ["H", 0.5709, 0.2502, 0.8926]]}, "structure_after_r2scan": {"lattice_angstrom": [[11.0, 0.0, 0.0], [-5.5, 9.526, 0.0], [0.0, 0.0, 25.861]], "sites_fractional": [["Mo", 0.1891, 0.6758, 0.056], ["S", 0.8563, 0.3433, 0.9949], ["S", 0.8569, 0.3436, 0.116], ["Mo", 0.3567, 0.0104, 0.0555], ["S", 0.0231, 0.6759, 0.995], ["S", 0.0225, 0.6767, 0.1159], ["Mo", 0.1899, 0.1772, 0.0546], ["S", 0.856, 0.8432, 0.9947], ["S", 0.8572, 0.8445, 0.1157], ["Mo", 0.3562, 0.5097, 0.0557], ["S", 0.0228, 0.1771, 0.9945], ["S", 0.0237, 0.177, 0.1155], ["Mo", 0.5236, 0.8434, 0.0562], ["S", 0.1901, 0.5104, 0.9951], ["S", 0.1892, 0.5092, 0.1163], ["Mo", 0.5229, 0.3438, 0.0555], ["S", 0.19, 0.0099, 0.9945], ["S", 0.19, 0.0103, 0.1147], ["Mo", 0.6903, 0.6771, 0.0556], ["S", 0.3571, 0.3445, 0.9946], ["S", 0.3551, 0.3424, 0.1156], ["Mo", 0.8567, 0.0103, 0.0552], ["S", 0.5232, 0.6761, 0.9959], ["S", 0.5234, 0.6762, 0.1165], ["Mo", 0.6904, 0.1771, 0.0556], ["S", 0.355, 0.8426, 0.9965], ["S", 0.3562, 0.8435, 0.1164], ["Mo", 0.8564, 0.5099, 0.0554], ["S", 0.5234, 0.177, 0.9952], ["S", 0.5234, 0.1764, 0.1156], ["Mo", 0.0226, 0.843, 0.055], ["S", 0.6898, 0.5103, 0.995], ["S", 0.6906, 0.5107, 0.1159], ["Mo", 0.0232, 0.3436, 0.0553], ["S", 0.6899, 0.0105, 0.9955], ["S", 0.691, 0.0106, 0.1162], ["O", 0.9064, 0.3775, 0.5994], ["O", 0.3519, 0.2838, 0.5274], ["O", 0.7674, 0.9168, 0.6002], ["O", 0.9606, 0.6889, 0.4792], ["O", 0.1489, 0.6529, 0.5466], ["O", 0.0928, 0.5626, 0.6655], ["O", 0.5252, 0.5783, 0.8511], ["Al", 0.4734, 0.7011, 0.8541], ["Al", 0.8386, 0.1184, 0.741], ["O", 0.6353, 0.4785, 0.7811], ["Y", 0.4903, 0.4527, 0.3657], ["O", 0.2395, 0.9821, 0.7106], ["O", 0.7274, 0.9522, 0.7115], ["O", 0.4381, 0.0515, 0.2664], ["Y", 0.4036, 0.4041, 0.7959], ["O", 0.4854, 0.6688, 0.6381], ["Al", 0.5318, 0.5722, 0.6796], ["Al", 0.1641, 0.9642, 0.648], ["O", 0.1169, 0.5859, 0.4022], ["O", 0.5199, 0.8411, 0.8996], ["O", 0.5014, 0.8745, 0.582], ["Y", 0.9568, 0.6633, 0.5676], ["O", 0.0616, 0.3725, 0.3214], ["O", 0.0962, 0.7709, 0.2938], ["Y", 0.449, 0.0388, 0.5589], ["O", 0.6756, 0.1836, 0.5366], ["O", 0.6147, 0.5741, 0.4388], ["O", 0.5996, 0.2138, 0.6243], ["Y", 0.1869, 0.2086, 0.4607], ["Al", 0.2533, 0.5541, 0.4229], ["Y", 0.2367, 0.2419, 0.5988], ["Al", 0.5994, 0.3318, 0.6728], ["O", 0.0768, 0.0621, 0.6454], ["Y", 0.8888, 0.9057, 0.6859], ["Al", 0.0213, 0.8738, 0.2741], ["Al", 0.955, 0.8511, 0.4743], ["O", 0.1262, 0.984, 0.4525], ["O", 0.5382, 0.311, 0.32], ["O", 0.1614, 0.4005, 0.4611], ["Y", 0.2079, 0.7718, 0.4633], ["Y", 0.7297, 0.3462, 0.7862], ["Y", 0.4431, 0.1134, 0.4139], ["Al", 0.904, 0.9769, 0.5501], ["O", 0.1131, 0.0263, 0.2312], ["O", 0.7855, 0.4466, 0.6769], ["O", 0.9008, 0.4628, 0.8517], ["Y", 0.3814, 0.7552, 0.7527], ["Y", 0.6555, 0.028, 0.6485], ["O", 0.7343, 0.4755, 0.5584], ["Y", 0.2697, 0.638, 0.6124], ["O", 0.8363, 0.4029, 0.363], ["O", 0.4871, 0.4002, 0.6594], ["Y", 0.9747, 0.6489, 0.7139], ["O", 0.5105, 0.3514, 0.2142], ["O", 0.8983, 0.3826, 0.4758], ["O", 0.9278, 0.8111, 0.3992], ["Al", 0.2465, 0.4735, 0.3114], ["Y", 0.0901, 0.4983, 0.811], ["O", 0.1518, 0.0275, 0.3252], ["O", 0.2658, 0.168, 0.7926], ["O", 0.254, 0.629, 0.2883], ["O", 0.9814, 0.8692, 0.5468], ["O", 0.5257, 0.5766, 0.2849], ["O", 0.4543, 0.9246, 0.6906], ["O", 0.7566, 0.1521, 0.7922], ["Y", 0.345, 0.1867, 0.2701], ["O", 0.8086, 0.1302, 0.3286], ["Al", 0.7929, 0.7893, 0.3544], ["O", 0.94, 0.4356, 0.7474], ["Y", 0.0252, 0.1451, 0.3146], ["O", 0.2608, 0.3258, 0.2915], ["Al", 0.4174, 0.0404, 0.7255], ["O", 0.9389, 0.8058, 0.759], ["Al", 0.1118, 0.9376, 0.3848], ["Y", 0.6714, 0.2206, 0.3012], ["O", 0.1643, 0.3433, 0.814], ["Y", 0.0465, 0.3779, 0.536], ["O", 0.3734, 0.7061, 0.4557], ["Al", 0.5897, 0.7733, 0.5863], ["O", 0.5749, 0.6604, 0.5368], ["O", 0.6055, 0.2225, 0.8602], ["Y", 0.9595, 0.3135, 0.4012], ["O", 0.8903, 0.7287, 0.2287], ["O", 0.7107, 0.6822, 0.695], ["Y", 0.8152, 0.5361, 0.4191], ["Al", 0.7356, 0.3257, 0.5808], ["O", 0.8235, 0.903, 0.4876], ["Y", 0.5819, 0.0171, 0.8378], ["O", 0.886, 0.8957, 0.3025], ["Y", 0.5995, 0.7613, 0.4607], ["O", 0.2506, 0.8988, 0.3871], ["O", 0.0216, 0.7881, 0.6457], ["O", 0.5329, 0.014, 0.3581], ["O", 0.6839, 0.8516, 0.3814], ["Al", 0.1046, 0.1659, 0.802], ["Al", 0.7268, 0.2432, 0.4741], ["Al", 0.69, 0.0161, 0.375], ["O", 0.2935, 0.0521, 0.6031], ["O", 0.7332, 0.6063, 0.3436], ["O", 0.3618, 0.2573, 0.4105], ["Y", 0.6923, 0.5263, 0.2613], ["O", 0.3875, 0.9848, 0.4821], ["O", 0.5485, 0.2162, 0.7267], ["O", 0.0351, 0.16, 0.3955], ["O", 0.0347, 0.0169, 0.8471], ["Y", 0.3277, 0.8563, 0.3113], ["O", 0.8135, 0.4183, 0.2583], ["O", 0.1524, 0.7146, 0.7694], ["O", 0.8483, 0.2129, 0.684], ["O", 0.4015, 0.9656, 0.7891], ["Y", 0.5566, 0.4531, 0.5119], ["Y", 0.693, 0.6969, 0.7796], ["Al", 0.9242, 0.3952, 0.6717], ["O", 0.3332, 0.5177, 0.3723], ["O", 0.2148, 0.4311, 0.5919], ["O", 0.9817, 0.0964, 0.7525], ["O", 0.4472, 0.5749, 0.7392], ["Y", 0.1597, 0.9252, 0.7902], ["O", 0.3075, 0.647, 0.8307], ["O", 0.733, 0.123, 0.4315], ["O", 0.0332, 0.1602, 0.5416], ["Y", 0.0105, 0.5394, 0.3063], ["O", 0.5756, 0.8235, 0.8041], ["O", 0.628, 0.3206, 0.4525], ["H", 0.4626, 0.5695, 0.2577], ["H", 0.5433, 0.305, 0.1912], ["H", 0.9415, 0.6945, 0.2089], ["H", 0.0825, 0.0134, 0.1958], ["H", 0.4591, 0.8278, 0.9284], ["H", 0.0625, 0.0387, 0.8827], ["H", 0.8601, 0.4383, 0.8856], ["H", 0.5551, 0.2555, 0.8806]]}, "definitions": "The barrier for holes is the channel's valence edge less the insulator's, and that for electrons is the insulator's conduction edge less the channel's. By our own rule, the glass's valence edge passes over one filled level for every 20 anions, which in oxides usually puts it 0.2 to 0.7 eV under the highest, and with nitrogen can put it further. Its conduction edge passes over up to as many empty levels that are spread over fewer than ten atoms.", "run_times": ["r²SCAN and HSE06 on the channel in our DFT code, 2 runs (3 to 12 atoms): 8 to 30 s each on 16 vCPUs (AMD EPYC, Intel Xeon).", "melt, quench and vibrations of the glass with PET-MAD, 6 runs (105 atoms): 1,989 to 2,184 s each on 4 vCPUs (AMD EPYC).", "r²SCAN relaxation of the glass in our DFT code, 6 runs (105 atoms): 94 to 702 s each on 16 vCPUs (AMD EPYC, Intel Xeon).", "levels of the glass in our DFT code, once with HSE06 and twice with dielectric-dependent PBE0, 6 runs (105 atoms): 182 to 399 s each on 16 vCPUs (AMD EPYC, Intel Xeon).", "melt and quench of the film with PET-MAD, 16 runs (132 atoms): 897 to 2,936 s each on 4 vCPUs (AMD EPYC, Intel Xeon).", "relaxation of the sheet on the film with PET-MAD and D3, 16 runs (168 atoms): 402 to 1,343 s each on 4 vCPUs (AMD EPYC).", "r²SCAN+rVV10 relaxation of the stack in our DFT code, 16 runs (168 atoms): 68 to 180 s each on 16 vCPUs (AMD EPYC, Intel Xeon)."]}